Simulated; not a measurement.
{"formula": "HfMo2Fe9", "space_group": "R-3m", "property": "magnetic ground state among collinear orders", "method": {"name": "r²SCAN", "program": "dft", "known_error": "On metals of V to Ni other than oxides and halides in our tests, it told rightly whether a magnet has a net moment or is an antiferromagnet in 82 of 96, made strong magnets' net moments 14% too large on average, and gave moments to 13 of 22 that have no magnetic order. Its competing phases and elements may have used any of our builds. Put on one zero, their energies agreed within 0.13 meV per atom in nine of ten, but about one magnetic run in fifty ended in another state."}, "notes": ["The moments are spins alone, and a site's is that within a sphere whose radius is about 0.4 of its atom's shortest bond.", "A label such as Fe1 counts that element's sites, in the structure's order.", "The values with spin–orbit coupling rest on a further run, with no atom moved and the spins started along c. All the others leave it out.", "The polarisation is averaged over about 0.1 eV.", "Moments that are too large can reverse the polarisation's sign, as they do in iron.", "r²SCAN puts the magnetic metals Cr, Fe and Co too low in energy beside many of their compounds, so one that has been made can seem unstable, most of all where that element is among its competing phases.", "In our tests r²SCAN made most magnetic metals' net moments too large, a few by over half. A weak moment can be several times too large, and even a large one may not be real."], "caution": "Some of these results are doubtful; see the notes after them.", "structure": {"cell": {"a": 4.826, "c": 23.564}, "sites": [["Hf", "3a", 0, 0, 0], ["Mo", "6c", 0, 0, 0.1477], ["Fe", "3b", 0, 0, 0.5], ["Fe", "6c", 0, 0, 0.3331], ["Fe", "18h", 0.1655, 0.8345, 0.2482]], "relaxed_in": "r²SCAN", "starting_structure": "a calculated one from the Alexandria database"}, "values": {"magnetic_order": "ferromagnetic", "kind_of_order_is_decided_in_this_method": true, "net_moment_μB_per_formula_unit": 20.82, "magnetisation_T": 1.53, "site_moments_μB": {"Hf": -0.41, "Mo": -0.14, "Fe1": 2.44, "Fe2": 2.58, "Fe3": 2.58}, "spin_polarisation_at_fermi_level_percent": 19, "with_spin_orbit": {"sizes_of_spin_moments_μB": {"Hf": 0.4, "Fe": {"from": 2.44, "to": 2.59}}, "net_spin_moment_μB_per_formula_unit": 20.84}, "without_it_on_the_same_k_points": {"sizes_of_spin_moments_μB": {"Hf": 0.41, "Fe": {"from": 2.45, "to": 2.59}}, "net_spin_moment_μB_per_formula_unit": 20.87}, "list_of_orders": [{"order": "parallel spins", "energy_meV_per_magnetic_atom": 0}, {"order": "spins opposed in half of the Fe1–Fe3 pairs at 2.38 Å, none of the Fe2–Fe3 pairs at 2.43 Å and none at 2.45 Å", "energy_meV_per_magnetic_atom": 9.3}, {"order": "spins opposed in half of the Fe1–Fe3 pairs at 2.38 Å, half of the Fe2–Fe3 pairs at 2.43 Å and half at 2.45 Å", "energy_meV_per_magnetic_atom": 132}, {"order": "spins opposed in all of the Fe1–Fe3 pairs at 2.38 Å, all of the Fe2–Fe3 pairs at 2.43 Å and none at 2.45 Å", "energy_meV_per_magnetic_atom": 233}]}, "ground_state": {"method": "r²SCAN", "program": "dft", "energy_above_hull_meV_per_atom": 135}, "notes_on_the_results": {"notes": ["By their coarse meshes of k-points, the list's energies can be several meV off.", "The opposed moments on Hf are too small to count in the order's name, and over 0.5 μB they would make it ferrimagnetic.", "This is the lowest state found from 16 collinear starts. The list's distances and energies, per Fe, are from rougher runs with fewer k-points, on the structure relaxed from parallel spins. With the two compared states relaxed and with the full k-points, the best other state lies 7.3 meV per Fe higher. The list leaves out further states, from +135 up."]}}